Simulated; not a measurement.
{"formula": "MgPdSn", "space_group": "F-43m", "property": "plasma frequency and Fermi velocity", "method": {"name": "r²SCAN", "program": "The DFT code and BoltzTraP2 26.3.1", "known_error": "In our tests on 28 metals, its plasma frequencies missed the measured ones by 13% in the median and were mostly too high, most of all in the magnets Fe and FeSn, at 1.7 and 2.6 times the measured."}, "notes": ["BoltzTraP2 interpolated the bands from 120 irreducible k-points. The sums over the Fermi surface are at 300 K, without spin–orbit coupling. The plasma frequency is Drude's, unscreened. All electrons are taken to have one mean free path λ, which isn't calculated. Correlations that make electrons heavier are left out."], "structure": {"cell": {"a": 6.3}, "sites": [["Mg", "4a", 0, 0, 0], ["Pd", "4c", 0.25, 0.25, 0.25], ["Sn", "4b", 0.5, 0.5, 0.5]], "relaxed_in": "r²SCAN", "starting_structure": "a calculated one, made by putting other elements into a structure from the Materials Project or the Crystallography Open Database and relaxing it with the learned potential PET-OMat"}, "values": {"plasma_frequency_eV": 7.6, "rms_fermi_velocity_1e5_m_per_s": 10.5, "resistivity_times_mean_free_path_1e-16_ohm_m2": 9.14}, "ground_state": {"method": "r²SCAN", "program": "dft", "energy_above_hull_meV_per_atom": 0, "magnetic_order": "none"}, "notes_on_the_results": {"notes": ["On their own k-mesh, these sums have 0.42 states per eV and atom at the Fermi level."]}, "run_times": {"this_property": ["r²SCAN single point with band energies, 3 runs (3 atoms, 9×9×9 k-mesh): from 5 s (bands at 56 k-points) to 13 s (bands at 320 k-points) on 4 vCPUs (AMD EPYC), summing to 27 s.", "BoltzTraP2, band interpolation and Boltzmann transport, 2 runs (3 atoms, 3 bands): 6 s (56 irreducible k-points) and 6 s (120 irreducible k-points) on 4 vCPUs (AMD EPYC).", "Together these used 2.6 vCPU-minutes."]}}